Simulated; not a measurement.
{"formula": "MgIn2As2", "space_group": "P6_3/mmc", "property": "band gap", "method": {"name": "HSE06, without phonons or spin–orbit coupling, but for the values that name the coupling", "program": "dft", "known_error": "In our tests HSE06 closed several narrow gaps, of up to 0.3 eV, and an optical one of 0.75 eV. A zero can also be false where the real crystal has a lower symmetry."}, "structure": {"cell": {"a": 4.067, "c": 17.339}, "sites": [["Mg", "2a", 0, 0, 0], ["In", "4f", "1/3", "2/3", 0.169], ["As", "4f", "1/3", "2/3", 0.593]], "relaxed_in": "r²SCAN", "starting_structure": "a guess, made by putting other elements into another crystal's structure, and relaxing or resizing it with learned potentials"}, "values": {"band_gap_eV": 0.0, "band_gap_with_spin_orbit_eV": 0.0}, "ground_state": {"method": "r²SCAN", "program": "dft", "energy_above_hull_meV_per_atom": 62, "band_gap_eV": 0.0, "magnetic_order": "none"}, "notes_on_the_results": {"notes": ["When HSE06 is made self-consistent with spin–orbit coupling, there is still no gap."]}, "run_times": {"this_property": ["HSE06 single point with band energies (10 atoms, 98 k-points, bands at 1 k-point): 29 s on 16 vCPUs (AMD EPYC).", "r²SCAN+SOC single point with band energies (10 atoms, 128 k-points, with a search for the band edges over many further k-points): 9 s on 16 vCPUs (AMD EPYC).", "HSE06+SOC single point with band energies (10 atoms, 98 k-points, bands at 1 k-point): 2.3 min on 32 vCPUs (AMD EPYC).", "Together these used 83 vCPU-minutes."]}}